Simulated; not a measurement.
{"formula": "MoSe2", "space_group": "R3m", "property": "vacancy", "of": {"defect": "Se vacancy", "site": ["Se", "3a", 0, 0, 0.2489], "charge": 0}, "method": {"name": "r²SCAN+rVV10 supercell, relaxed in a fixed cell", "program": "dft", "known_error": "In 25 pure metals the vacancy's energy was 0.3 eV from the measured one on average and up to 1.1 eV off, and five vacancies other than O's in compounds with a gap were 0.2 to 1.1 eV too low; no alloy or metallic compound was checked, and of magnetic compounds only two oxides, whose O vacancies were 0.3 and 0.9 eV too high."}, "notes": ["It is in a supercell of 75 atoms that repeats every 11.6 Å.", "In the compound the chemical potential of Se is at most its element's, and wherever it is lower, the vacancy costs less by as much.", "Only the neutral defect was calculated, though in a crystal with a gap a charged one may cost less.", "An element's sites are numbered in the order in which the structure lists them."], "caution": "The crystal's structure or ground state is in some doubt; see the notes after the results.", "values": {"formation_energy_with_its_atom_put_in_its_element_eV": 3.01, "the_same_with_no_atom_moved_eV": 3.25, "element_as": "trigonal Se (space group P3_121)", "change_of_net_moment_muB": 0.0}, "structure": {"cell": {"a": 3.308, "c": 19.602}, "sites": [["Mo", "3a", 0, 0, 0], ["Se", "3a", 0, 0, 0.2489], ["Se", "3a", 0, 0, 0.4178]], "relaxed_in": "r²SCAN+rVV10", "starting_structure": "a calculated one from the Open Quantum Materials Database"}, "ground_state": {"method": "r²SCAN+rVV10", "program": "dft", "energy_above_hull_meV_per_atom": 0, "magnetic_order": "none"}, "notes_on_the_results": {"notes": ["Of the sites that DFT relaxed, the cheapest is Se1.", "Relaxing moves the nearest atoms: 3 Mo by 0.02 Å inwards on average.", "The crystal's gap in r²SCAN+rVV10 is 1.00 eV, and the vacancy leaves 4.0 empty states in it, about 0.7 eV above the valence band. Its filled levels lie in the valence band or near it, so any electrons that it frees lie that low, which doesn't rule out a deep donor.", "A learned potential (PET-OMat) gave DFT its first guesses, and found no other low minimum by pushing the atoms around this vacancy. Also relaxed: Se2, 0.01 eV higher (its largest move is Se's 0.12 Å).", "The remaining notes are on the crystal's structure and ground state.", "At its size, the gap in r²SCAN+rVV10 is typically 20 to 40% too narrow, by our tests, and can be under half the real one."]}, "run_times": {"this_property": ["The learned potential PET-OMat, relaxations of a supercell with a vacancy (74 atoms, 2 defect positions): 45 s on 16 vCPUs (AMD EPYC).", "r²SCAN+rVV10 relaxation in a fixed cell, 3 runs (4 k-points): from 26 s (74 atoms, 6 steps) to 33 s (74 atoms, 7 steps) on 16 vCPUs (AMD EPYC), summing to 90 s.", "r²SCAN+rVV10 single point, 8 runs (74 atoms): from 13 s (4 k-points) to 58 s (3×3×3 k-mesh) on 16 vCPUs (AMD EPYC), summing to 4.5 min.", "r²SCAN+rVV10 single point, 2 runs (3 atoms): 7 s (675 k-points) and 8 s (100 k-points) on 4 vCPUs.", "Together these used 1.8 vCPU-hours.", "Its runs, timed or not, include those on the perfect crystal, but not any shared ones behind its element's energy."]}}